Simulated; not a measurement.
{"formula": "NbCrP", "space_group": "Pnma", "property": "surface energy and work function", "of": {"face": "(2 1 0)", "termination": "P, with Nb at 0.23 Å beneath it as cut"}, "method": {"name": "r²SCAN on a slab", "program": "dft", "known_error": "In our r²SCAN tests on four faces of Fe and Ni, work functions were 0.25 to 1.0 eV too low, and Fe's mean surface energy matched measurement; other magnets' are untested."}, "notes": ["Those differ slightly, which adds to the error of any difference between the runs, and can by itself fail a check.", "The surface stress is rough: in our test on one face of a metal, it went from 0.8 to 1.9 N/m with the mesh and the thickness.", "The moments are sizes, for each element's outermost atoms, however deep those lie. Each is within a sphere whose radius is about 0.4 of its atom's shortest bond, so a change in that bond at the face changes the value by that alone.", "The slab is bare and stoichiometric. A learned potential (PET-OMat) chose its cut and starting positions, from which r²SCAN relaxed it. A reconstruction may have been missed, and no other thickness was tried.", "The remaining notes are on the crystal's structure and ground state.", "r²SCAN can give a metal moments that are too large, or that the real one lacks, and can choose the wrong order."], "caution": "Some of these results are doubtful; see the notes after them.", "values": {"surface_energy_J_per_m2": 1.84, "work_function_eV": 4.38, "tensile_surface_stress_averaged_over_directions_N_per_m": 1.1, "outer_atoms_move_out_from_slab_middle_A": {"P": 0.0}, "moment_within_spheres_of_topmost_atoms_μB": {"Cr": 2.65}, "their_moment_within_spheres_in_the_crystal_μB": {"Cr": 1.78}}, "structure": {"cell": {"a": 6.272, "b": 3.529, "c": 7.395}, "sites": [["Nb", "4c", 0.0303, 0.25, 0.1733], ["Cr", "4c", 0.1429, 0.25, 0.5619], ["P", "4c", 0.2693, 0.25, 0.8702]], "relaxed_in": "r²SCAN", "starting_structure": "a calculated one from the Materials Project", "slab": {"atoms": 60, "thickness_A": 11.7, "surface_cell": {"a": 7.4, "b": 9.44, "gamma": 90.0}}}, "ground_state": {"method": "r²SCAN", "program": "dft", "energy_above_hull_meV_per_atom": 0, "magnetic_order": "ferromagnetic"}, "notes_on_the_results": {"notes": ["The slab was started in the crystal's magnetic order, and no other was tried, but the spins of some Cr atoms near a face turned over.", "The cut breaks 17.2 Nb–Cr (2.83 to 2.99 Å), 11.5 Cr–P (2.33 to 2.40 Å), 11.5 Nb–P (2.60 to 2.61 Å), 8.6 Nb–Nb (3.14 to 3.33 Å) and 2.9 Cr–Cr (2.68 Å) bonds per nm², for the two new faces together."]}, "run_times": {"this_property": ["The learned potential PET-OMat, first guess at the structure, which DFT may not use (12 atoms): 9 s on 4 vCPUs (AMD EPYC).", "The learned potential PET-OMat, screening and relaxations of candidate slabs, 3 runs (at most 96 atoms): from 54 s (1 face) to 4.5 min (13 faces) on 16 vCPUs, summing to 6.3 min.", "r²SCAN relaxation in a fixed cell, with its SCF unconverged (60 atoms, 20 k-points, spin-polarised, cell with vacuum, 2 steps): 59 min on 16 vCPUs (AMD EPYC).", "r²SCAN relaxation in a fixed cell (60 atoms, 20 k-points, spin-polarised, cell with vacuum, 7 steps): 1.8 h on 32 vCPUs (AMD EPYC).", "r²SCAN single point, 6 runs (spin-polarised): from 25 s (12 atoms, 1,296 k-points) to 3.0 min (60 atoms, 48 k-points, cell with vacuum) on 16 vCPUs (AMD EPYC), summing to 8.6 min.", "r²SCAN relaxation in a fixed cell, 3 runs (24 atoms, spin-polarised, cell with vacuum, 5 steps): from 62 s to 1.8 min (both of those: 66 k-points) on 16 vCPUs (AMD EPYC), summing to 4.6 min.", "r²SCAN single point (24 atoms, 144 k-points, spin-polarised, cell with vacuum): 2.3 min on 16 vCPUs (AMD EPYC).", "Together these used 78 vCPU-hours.", "These runs were for 4 cuts of its faces together."]}}